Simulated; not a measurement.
{"material": "amorphous Sc₀.₅Si₀.₅O₁.₂₇N₀.₃₂ on GaN", "family": "amorphous insulators on GaN and silicon carbide", "design": {"channel": "GaN", "host": "Sc", "guest": "Si", "share": 0.5, "nitrogen": 0.2}, "what": "one periodic stack of amorphous Sc₀.₅Si₀.₅O₁.₂₇N₀.₃₂ and GaN(0001), with two interfaces", "formula": "Ga120Sc23H18N137O64Si23", "method": "Quenched from the melt with the learned potential PET-MAD, and partly relaxed in r²SCAN with the channel's inner planes held. The barriers use this stack's line-up, HSE06 edges for the channel, and dielectric-dependent PBE0 edges for the vibrating glass. The channel is two mirrored halves, whose backs are capped with hydrogen and face each other across a gap.", "check_against_measurements": {"summary": "Barriers for holes were compared with 18 photoemission values from three groups, mostly of simple oxides on GaN. A change of insulator within one group's values was 0.63 eV off, against 1.03 eV for predicting no change, but among the metal oxides alone it was hardly better than predicting no change. Barriers for electrons failed the same check (1.6 eV off, no better than no change), and oxynitrides, the interface's own dipole and the other properties are unchecked.", "properties": {"barrier for holes": {"bar": "missed, with an error in a change of 0.63 eV, where 0.5 was allowed and predicting no change gives 1.03", "least_change_taken_as_resolved": "0.65 eV"}}, "failed": {"barrier for electrons": "an error in a change of 1.63 eV, against a bar of 0.50 and 1.60 for predicting no change"}}, "known_limit": "Against 12 measured cases on GaN and SiC, ten of this method's conduction edges were within about 0.8 eV, as often high as low. MgO's was about 3 eV too low, and that of an oxide of Al and Ti 1.5 eV too high. So a change in the barrier for electrons between insulators was no better than predicting none.", "caveats": ["By our own rule, a cell is partly crystallised if its cations' strongest Bragg peak is over half a perfect crystal's. Glassy ones have 0.15 to 0.4 of it, and some lie between.", "The hybrid's gaps of these glasses can miss those of real films by about 2 eV either way. Silica's is 9.9 eV against a measured 8.9 (Afanas'ev and Stesmans, 2000), and MgO's barriers on GaN are 2.3 eV for holes and 0.1 for electrons, against a measured 1.2 and 2.8 (Supardan and colleagues, 2019)."], "against_photoemission": "This very pair wasn't compared. In the check's SiO₂ on GaN, the barrier for holes is within 0.1 eV of the median of 2 series of measurements (whose values span 1.2 eV). Nitrogen moves the valence edge, and this design may miss by another amount.", "quench_ps": 13.8, "partly_crystallised": false, "strongest_bragg_peak_of_the_cations": 0.192, "barriers_ev": {"electrons": 2.42, "holes": 0.304}, "r2scan_gap_at_one_k_point_ev": 1.577, "largest_force_left_ev_angstrom": 0.053, "structure_from_learned_potential": {"lattice_angstrom": [[9.567, 5.524, 0.0], [-9.567, 5.524, 0.0], [0.0, 0.0, 46.868]], "sites_fractional": [["Ga", 0.9975, 0.5137, 0.5977], ["Ga", 0.1661, 0.8315, 0.599], ["Ga", 0.0001, 0.0015, 0.5987], ["Ga", 0.1685, 0.3401, 0.5983], ["Ga", 0.3332, 0.6743, 0.5997], ["Ga", 0.3326, 0.1702, 0.5968], ["Ga", 0.5013, 0.5008, 0.6004], ["Ga", 0.6674, 0.8349, 0.6017], ["Ga", 0.5012, 0.9961, 0.5908], ["Ga", 0.6634, 0.3269, 0.599], ["Ga", 0.8519, 0.6608, 0.5996], ["Ga", 0.8395, 0.1713, 0.5989], ["N", 0.1683, 0.6704, 0.5834], ["N", 0.3353, 0.0027, 0.5851], ["N", 0.1659, 0.171, 0.5844], ["N", 0.3372, 0.5074, 0.586], ["N", 0.5023, 0.831, 0.5832], ["N", 0.5006, 0.3334, 0.5853], ["N", 0.6762, 0.6671, 0.5891], ["N", 0.8343, 0.0019, 0.5861], ["N", 0.6691, 0.1639, 0.5844], ["N", 0.8227, 0.4889, 0.583], ["N", 0.002, 0.8357, 0.5848], ["N", 0.0035, 0.3438, 0.5859], ["Ga", 0.1674, 0.6672, 0.5427], ["Ga", 0.3317, 0.9999, 0.5424], ["Ga", 0.1658, 0.1672, 0.5429], ["Ga", 0.3341, 0.5015, 0.5439], ["Ga", 0.5001, 0.8308, 0.5422], ["Ga", 0.5008, 0.3341, 0.5434], ["Ga", 0.6684, 0.6668, 0.545], ["Ga", 0.8329, 0.9997, 0.544], ["Ga", 0.6688, 0.1682, 0.5424], ["Ga", 0.832, 0.499, 0.5424], ["Ga", 0.9998, 0.8333, 0.5433], ["Ga", 0.001, 0.3355, 0.5436], ["N", 0.0, 0.5, 0.5296], ["N", 0.1667, 0.8333, 0.5296], ["N", 0.0, 0.0, 0.5296], ["N", 0.1667, 0.3333, 0.5296], ["N", 0.3333, 0.6667, 0.5296], ["N", 0.3333, 0.1667, 0.5296], ["N", 0.5, 0.5, 0.5296], ["N", 0.6667, 0.8333, 0.5296], ["N", 0.5, 0.0, 0.5296], ["N", 0.6667, 0.3333, 0.5296], ["N", 0.8333, 0.6667, 0.5296], ["N", 0.8333, 0.1667, 0.5296], ["Ga", 0.0, 0.5, 0.4878], ["Ga", 0.1667, 0.8333, 0.4878], ["Ga", 0.0, 0.0, 0.4878], ["Ga", 0.1667, 0.3333, 0.4878], ["Ga", 0.3333, 0.6667, 0.4878], ["Ga", 0.3333, 0.1667, 0.4878], ["Ga", 0.5, 0.5, 0.4878], ["Ga", 0.6667, 0.8333, 0.4878], ["Ga", 0.5, 0.0, 0.4878], ["Ga", 0.6667, 0.3333, 0.4878], ["Ga", 0.8333, 0.6667, 0.4878], ["Ga", 0.8333, 0.1667, 0.4878], ["N", 0.1667, 0.6667, 0.4742], ["N", 0.3333, 1.0, 0.4742], ["N", 0.1667, 0.1667, 0.4742], ["N", 0.3333, 0.5, 0.4742], ["N", 0.5, 0.8333, 0.4742], ["N", 0.5, 0.3333, 0.4742], ["N", 0.6667, 0.6667, 0.4742], ["N", 0.8333, 1.0, 0.4742], ["N", 0.6667, 0.1667, 0.4742], ["N", 0.8333, 0.5, 0.4742], ["N", 0.0, 0.8333, 0.4742], ["N", 1.0, 0.3333, 0.4742], ["Ga", 0.1667, 0.6667, 0.4324], ["Ga", 0.3333, 1.0, 0.4324], ["Ga", 0.1667, 0.1667, 0.4324], ["Ga", 0.3333, 0.5, 0.4324], ["Ga", 0.5, 0.8333, 0.4324], ["Ga", 0.5, 0.3333, 0.4324], ["Ga", 0.6667, 0.6667, 0.4324], ["Ga", 0.8333, 1.0, 0.4324], ["Ga", 0.6667, 0.1667, 0.4324], ["Ga", 0.8333, 0.5, 0.4324], ["Ga", 0.0, 0.8333, 0.4324], ["Ga", 1.0, 0.3333, 0.4324], ["N", 0.0, 0.5, 0.4187], ["N", 0.1667, 0.8333, 0.4187], ["N", 0.0, 0.0, 0.4187], ["N", 0.1667, 0.3333, 0.4187], ["N", 0.3333, 0.6667, 0.4187], ["N", 0.3333, 0.1667, 0.4187], ["N", 0.5, 0.5, 0.4187], ["N", 0.6667, 0.8333, 0.4187], ["N", 0.5, 0.0, 0.4187], ["N", 0.6667, 0.3333, 0.4187], ["N", 0.8333, 0.6667, 0.4187], ["N", 0.8333, 0.1667, 0.4187], ["Ga", 0.0, 0.5, 0.377], ["Ga", 0.1667, 0.8333, 0.377], ["Ga", 0.0, 0.0, 0.377], ["Ga", 0.1667, 0.3333, 0.377], ["Ga", 0.3333, 0.6667, 0.377], ["Ga", 0.3333, 0.1667, 0.377], ["Ga", 0.5, 0.5, 0.377], ["Ga", 0.6667, 0.8333, 0.377], ["Ga", 0.5, 0.0, 0.377], ["Ga", 0.6667, 0.3333, 0.377], ["Ga", 0.8333, 0.6667, 0.377], ["Ga", 0.8333, 0.1667, 0.377], ["N", 0.1667, 0.6667, 0.3633], ["N", 0.3333, 1.0, 0.3633], ["N", 0.1667, 0.1667, 0.3633], ["N", 0.3333, 0.5, 0.3633], ["N", 0.5, 0.8333, 0.3633], ["N", 0.5, 0.3333, 0.3633], ["N", 0.6667, 0.6667, 0.3633], ["N", 0.8333, 1.0, 0.3633], ["N", 0.6667, 0.1667, 0.3633], ["N", 0.8333, 0.5, 0.3633], ["N", 0.0, 0.8333, 0.3633], ["N", 1.0, 0.3333, 0.3633], ["H", 0.3333, 1.0, 0.3416], ["H", 0.1667, 0.1667, 0.3416], ["H", 0.3333, 0.5, 0.3416], ["H", 0.5, 0.8333, 0.3416], ["H", 0.6667, 0.6667, 0.3416], ["H", 0.6667, 0.1667, 0.3416], ["H", 0.8333, 0.5, 0.3416], ["H", 0.0, 0.8333, 0.3416], ["H", 1.0, 0.3333, 0.3416], ["Ga", 0.9995, 0.4977, 0.0022], ["Ga", 0.1716, 0.8317, 0.0007], ["Ga", 0.0108, 0.996, 0.9934], ["Ga", 0.1698, 0.334, 0.9977], ["Ga", 0.3371, 0.6647, 0.9998], ["Ga", 0.3383, 0.1683, 0.0006], ["Ga", 0.5033, 0.4999, 0.0017], ["Ga", 0.6697, 0.8344, 0.0008], ["Ga", 0.5023, 0.9976, 0.0074], ["Ga", 0.6681, 0.3326, 0.0003], ["Ga", 0.8332, 0.6637, 0.0004], ["Ga", 0.8378, 0.1684, 0.9985], ["N", 0.1686, 0.6649, 0.0135], ["N", 0.3352, 0.9989, 0.0147], ["N", 0.1667, 0.1631, 0.0116], ["N", 0.3351, 0.4979, 0.0138], ["N", 0.5003, 0.8309, 0.0156], ["N", 0.5024, 0.3315, 0.0145], ["N", 0.6689, 0.6686, 0.0146], ["N", 0.8451, 0.0025, 0.0104], ["N", 0.6695, 0.1655, 0.0139], ["N", 0.8346, 0.499, 0.0151], ["N", 0.0033, 0.8327, 0.0118], ["N", 0.004, 0.3326, 0.0137], ["Ga", 0.1671, 0.6664, 0.0555], ["Ga", 0.3323, 0.0, 0.0565], ["Ga", 0.1654, 0.1658, 0.0541], ["Ga", 0.333, 0.499, 0.0552], ["Ga", 0.4998, 0.8313, 0.0568], ["Ga", 0.5004, 0.3331, 0.0558], ["Ga", 0.6669, 0.6668, 0.0558], ["Ga", 0.8365, 0.0011, 0.0539], ["Ga", 0.669, 0.1685, 0.0561], ["Ga", 0.8336, 0.5003, 0.056], ["Ga", 0.9999, 0.8342, 0.0545], ["Ga", 0.0013, 0.3332, 0.0552], ["N", 0.0, 0.5, 0.0691], ["N", 0.1667, 0.8333, 0.0691], ["N", 0.0, 0.0, 0.0691], ["N", 0.1667, 0.3333, 0.0691], ["N", 0.3333, 0.6667, 0.0691], ["N", 0.3333, 0.1667, 0.0691], ["N", 0.5, 0.5, 0.0691], ["N", 0.6667, 0.8333, 0.0691], ["N", 0.5, 0.0, 0.0691], ["N", 0.6667, 0.3333, 0.0691], ["N", 0.8333, 0.6667, 0.0691], ["N", 0.8333, 0.1667, 0.0691], ["Ga", 0.0, 0.5, 0.1108], ["Ga", 0.1667, 0.8333, 0.1108], ["Ga", 0.0, 0.0, 0.1108], ["Ga", 0.1667, 0.3333, 0.1108], ["Ga", 0.3333, 0.6667, 0.1108], ["Ga", 0.3333, 0.1667, 0.1108], ["Ga", 0.5, 0.5, 0.1108], ["Ga", 0.6667, 0.8333, 0.1108], ["Ga", 0.5, 0.0, 0.1108], ["Ga", 0.6667, 0.3333, 0.1108], ["Ga", 0.8333, 0.6667, 0.1108], ["Ga", 0.8333, 0.1667, 0.1108], ["N", 0.1667, 0.6667, 0.1245], ["N", 0.3333, 1.0, 0.1245], ["N", 0.1667, 0.1667, 0.1245], ["N", 0.3333, 0.5, 0.1245], ["N", 0.5, 0.8333, 0.1245], ["N", 0.5, 0.3333, 0.1245], ["N", 0.6667, 0.6667, 0.1245], ["N", 0.8333, 1.0, 0.1245], ["N", 0.6667, 0.1667, 0.1245], ["N", 0.8333, 0.5, 0.1245], ["N", 0.0, 0.8333, 0.1245], ["N", 1.0, 0.3333, 0.1245], ["Ga", 0.1667, 0.6667, 0.1662], ["Ga", 0.3333, 1.0, 0.1662], ["Ga", 0.1667, 0.1667, 0.1662], ["Ga", 0.3333, 0.5, 0.1662], ["Ga", 0.5, 0.8333, 0.1662], ["Ga", 0.5, 0.3333, 0.1662], ["Ga", 0.6667, 0.6667, 0.1662], ["Ga", 0.8333, 1.0, 0.1662], ["Ga", 0.6667, 0.1667, 0.1662], ["Ga", 0.8333, 0.5, 0.1662], ["Ga", 0.0, 0.8333, 0.1662], ["Ga", 1.0, 0.3333, 0.1662], ["N", 0.0, 0.5, 0.1799], ["N", 0.1667, 0.8333, 0.1799], ["N", 0.0, 0.0, 0.1799], ["N", 0.1667, 0.3333, 0.1799], ["N", 0.3333, 0.6667, 0.1799], ["N", 0.3333, 0.1667, 0.1799], ["N", 0.5, 0.5, 0.1799], ["N", 0.6667, 0.8333, 0.1799], ["N", 0.5, 0.0, 0.1799], ["N", 0.6667, 0.3333, 0.1799], ["N", 0.8333, 0.6667, 0.1799], ["N", 0.8333, 0.1667, 0.1799], ["Ga", 0.0, 0.5, 0.2217], ["Ga", 0.1667, 0.8333, 0.2217], ["Ga", 0.0, 0.0, 0.2217], ["Ga", 0.1667, 0.3333, 0.2217], ["Ga", 0.3333, 0.6667, 0.2217], ["Ga", 0.3333, 0.1667, 0.2217], ["Ga", 0.5, 0.5, 0.2217], ["Ga", 0.6667, 0.8333, 0.2217], ["Ga", 0.5, 0.0, 0.2217], ["Ga", 0.6667, 0.3333, 0.2217], ["Ga", 0.8333, 0.6667, 0.2217], ["Ga", 0.8333, 0.1667, 0.2217], ["N", 0.1667, 0.6667, 0.2353], ["N", 0.3333, 1.0, 0.2353], ["N", 0.1667, 0.1667, 0.2353], ["N", 0.3333, 0.5, 0.2353], ["N", 0.5, 0.8333, 0.2353], ["N", 0.5, 0.3333, 0.2353], ["N", 0.6667, 0.6667, 0.2353], ["N", 0.8333, 1.0, 0.2353], ["N", 0.6667, 0.1667, 0.2353], ["N", 0.8333, 0.5, 0.2353], ["N", 0.0, 0.8333, 0.2353], ["N", 1.0, 0.3333, 0.2353], ["H", 0.3333, 1.0, 0.2571], ["H", 0.1667, 0.1667, 0.2571], ["H", 0.3333, 0.5, 0.2571], ["H", 0.5, 0.8333, 0.2571], ["H", 0.6667, 0.6667, 0.2571], ["H", 0.6667, 0.1667, 0.2571], ["H", 0.8333, 0.5, 0.2571], ["H", 0.0, 0.8333, 0.2571], ["H", 1.0, 0.3333, 0.2571], ["Si", 0.8365, 0.3555, 0.9494], ["N", 0.9293, 0.1006, 0.7676], ["O", 0.6034, 0.2547, 0.7806], ["N", 0.1573, 0.5157, 0.9063], ["O", 0.1828, 0.3405, 0.9589], ["N", 0.9218, 0.6475, 0.6926], ["Si", 0.8947, 0.1251, 0.8027], ["Sc", 0.9362, 0.4867, 0.7109], ["N", 0.0629, 0.9853, 0.9484], ["Sc", 0.0209, 0.7595, 0.8637], ["Sc", 0.1067, 0.7058, 0.6638], ["O", 0.5432, 0.2399, 0.8812], ["O", 0.9429, 0.7898, 0.7413], ["Si", 0.8453, 0.7022, 0.7151], ["O", 0.4959, 0.9319, 0.9342], ["N", 0.6806, 0.6691, 0.7217], ["N", 0.1268, 0.5349, 0.6867], ["Sc", 0.8823, 0.0758, 0.8717], ["Sc", 0.3607, 0.4911, 0.9328], ["O", 0.7017, 0.9051, 0.8792], ["Si", 0.2296, 0.9949, 0.9447], ["N", 0.1441, 0.1138, 0.7392], ["Sc", 0.4763, 0.6066, 0.8358], ["Si", 0.7194, 0.5947, 0.8524], ["Sc", 0.3775, 0.0752, 0.8616], ["Si", 0.2494, 0.4038, 0.7858], ["O", 0.37, 0.2069, 0.8335], ["Si", 0.738, 0.2293, 0.6559], ["O", 0.2621, 0.7695, 0.7962], ["O", 0.1674, 0.9552, 0.8539], ["O", 0.2968, 0.173, 0.6381], ["Sc", 0.292, 0.1594, 0.7101], ["N", 0.9252, 0.0207, 0.8268], ["O", 0.0165, 0.7842, 0.9058], ["O", 0.86, 0.3684, 0.9141], ["Sc", 0.165, 0.086, 0.825], ["O", 0.4593, 0.4503, 0.6381], ["Si", 0.6727, 0.5048, 0.9491], ["O", 0.1838, 0.8919, 0.6369], ["O", 0.35, 0.6323, 0.8605], ["O", 0.4666, 0.1901, 0.7303], ["O", 0.8366, 0.4306, 0.7486], ["O", 0.9757, 0.624, 0.6269], ["O", 0.626, 0.6409, 0.8731], ["O", 0.2348, 0.2646, 0.8001], ["O", 0.288, 0.8073, 0.6873], ["O", 0.8521, 0.4409, 0.8059], ["Si", 0.3171, 0.3303, 0.6514], ["Si", 0.5897, 0.7573, 0.7169], ["Sc", 0.4614, 0.269, 0.9178], ["O", 0.5798, 0.4905, 0.8333], ["Si", 0.7999, 0.8464, 0.8202], ["O", 0.7414, 0.1445, 0.8588], ["Si", 0.5039, 0.7909, 0.9441], ["O", 0.982, 0.2786, 0.8148], ["Sc", 0.043, 0.3342, 0.6739], ["O", 0.192, 0.9719, 0.7938], ["O", 0.0031, 0.0172, 0.8956], ["O", 0.8053, 0.5273, 0.8658], ["O", 0.8364, 0.2187, 0.9612], ["N", 0.6917, 0.3617, 0.9603], ["O", 0.4275, 0.9968, 0.8244], ["O", 0.673, 0.4981, 0.7802], ["O", 0.201, 0.5086, 0.8003], ["Sc", 0.1688, 0.6509, 0.9407], ["N", 0.8477, 0.7443, 0.8378], ["N", 0.313, 0.315, 0.9116], ["Si", 0.3209, 0.934, 0.7969], ["O", 0.2028, 0.8468, 0.9605], ["N", 0.8404, 0.3152, 0.6845], ["O", 0.7206, 0.0496, 0.8015], ["O", 0.9858, 0.4967, 0.9613], ["Sc", 0.0236, 0.4678, 0.8239], ["O", 0.711, 0.9257, 0.716], ["Si", 0.5349, 0.1402, 0.7538], ["N", 0.5118, 0.6961, 0.917], ["Si", 0.232, 0.6397, 0.8794], ["O", 0.4713, 0.9623, 0.8766], ["N", 0.4293, 0.5194, 0.7884], ["O", 0.2955, 0.311, 0.685], ["Si", 0.1604, 0.0147, 0.6503], ["N", 0.3228, 0.0274, 0.9135], ["O", 0.9843, 0.2194, 0.7132], ["Sc", 0.123, 0.1957, 0.9258], ["O", 0.3411, 0.1383, 0.9621], ["O", 0.5215, 0.487, 0.9625], ["O", 0.7927, 0.7995, 0.9179], ["O", 0.6337, 0.4695, 0.9165], ["O", 0.8604, 0.2161, 0.6374], ["O", 0.6291, 0.8005, 0.8266], ["Si", 0.7567, 0.4112, 0.7779], ["O", 0.2764, 0.7674, 0.9036], ["Sc", 0.4713, 0.3495, 0.8026], ["Si", 0.0585, 0.2028, 0.7425], ["Si", 0.6574, 0.7615, 0.8977], ["O", 0.2415, 0.6535, 0.7363], ["O", 0.6608, 0.2929, 0.6373], ["O", 0.6244, 0.8463, 0.6379], ["Si", 0.28, 0.6683, 0.7024], ["O", 0.6573, 0.1083, 0.743], ["O", 0.8044, 0.6446, 0.962], ["O", 0.1679, 0.3619, 0.755], ["Sc", 0.6321, 0.6394, 0.7665], ["O", 0.0209, 0.0063, 0.6378], ["O", 0.1261, 0.6535, 0.8567], ["O", 0.6406, 0.8581, 0.9642], ["O", 0.9855, 0.2306, 0.9022], ["N", 0.3446, 0.6704, 0.9598], ["O", 0.6276, 0.0737, 0.6703], ["Sc", 0.7578, 0.1251, 0.706], ["O", 0.5402, 0.762, 0.7526], ["O", 0.4193, 0.9939, 0.7684], ["N", 0.4497, 0.7038, 0.6962], ["O", 0.9592, 0.3897, 0.8645], ["O", 0.3167, 0.7307, 0.6352], ["O", 0.1761, 0.0076, 0.6836], ["Sc", 0.7076, 0.9666, 0.762], ["Si", 0.9622, 0.8865, 0.9175], ["Sc", 0.4809, 0.8456, 0.6615], ["O", 0.7872, 0.8251, 0.7848], ["Sc", 0.5948, 0.9725, 0.8427], ["O", 0.1792, 0.3371, 0.6389], ["Si", 0.4018, 0.9323, 0.9078], ["Sc", 0.7412, 0.3238, 0.8736], ["Si", 0.0029, 0.3818, 0.8968], ["Sc", 0.3307, 0.6751, 0.7717], ["Sc", 0.0275, 0.9547, 0.7645]]}, "structure_after_r2scan": {"lattice_angstrom": [[9.567, 5.524, 0.0], [-9.567, 5.524, 0.0], [0.0, 0.0, 46.868]], "sites_fractional": [["Ga", 0.9954, 0.5131, 0.5982], ["Ga", 0.1686, 0.8374, 0.5996], ["Ga", 0.9994, 0.0032, 0.5986], ["Ga", 0.1668, 0.3416, 0.5983], ["Ga", 0.3429, 0.6883, 0.5972], ["Ga", 0.3313, 0.1705, 0.597], ["Ga", 0.5003, 0.5016, 0.6006], ["Ga", 0.6685, 0.8365, 0.6014], ["Ga", 0.4891, 0.9805, 0.5969], ["Ga", 0.6604, 0.3241, 0.599], ["Ga", 0.8491, 0.6604, 0.5993], ["Ga", 0.8351, 0.1714, 0.5995], ["N", 0.1684, 0.6721, 0.5845], ["N", 0.3334, 0.0051, 0.5848], ["N", 0.166, 0.1732, 0.5844], ["N", 0.3365, 0.511, 0.5864], ["N", 0.5119, 0.8329, 0.5809], ["N", 0.4992, 0.3346, 0.5855], ["N", 0.6754, 0.6668, 0.5892], ["N", 0.8351, 0.0048, 0.5861], ["N", 0.6602, 0.1561, 0.5859], ["N", 0.8217, 0.4879, 0.583], ["N", 0.0008, 0.8361, 0.5849], ["N", 0.001, 0.3434, 0.586], ["Ga", 0.167, 0.6674, 0.5431], ["Ga", 0.3332, 0.0005, 0.5432], ["Ga", 0.1661, 0.1672, 0.5431], ["Ga", 0.3343, 0.5022, 0.5441], ["Ga", 0.5018, 0.8333, 0.5414], ["Ga", 0.5006, 0.3339, 0.5436], ["Ga", 0.6682, 0.6673, 0.5452], ["Ga", 0.8326, 0.0001, 0.5442], ["Ga", 0.6658, 0.1648, 0.5439], ["Ga", 0.8315, 0.4985, 0.5425], ["Ga", 0.9999, 0.8336, 0.5435], ["Ga", 0.0002, 0.335, 0.5438], ["N", 0.0, 0.5, 0.5296], ["N", 0.1667, 0.8333, 0.5296], ["N", 0.0, 0.0, 0.5296], ["N", 0.1667, 0.3333, 0.5296], ["N", 0.3333, 0.6667, 0.5296], ["N", 0.3333, 0.1667, 0.5296], ["N", 0.5, 0.5, 0.5296], ["N", 0.6667, 0.8333, 0.5296], ["N", 0.5, 0.0, 0.5296], ["N", 0.6667, 0.3333, 0.5296], ["N", 0.8333, 0.6667, 0.5296], ["N", 0.8333, 0.1667, 0.5296], ["Ga", 0.0, 0.5, 0.4878], ["Ga", 0.1667, 0.8333, 0.4878], ["Ga", 0.0, 0.0, 0.4878], ["Ga", 0.1667, 0.3333, 0.4878], ["Ga", 0.3333, 0.6667, 0.4878], ["Ga", 0.3333, 0.1667, 0.4878], ["Ga", 0.5, 0.5, 0.4878], ["Ga", 0.6667, 0.8333, 0.4878], ["Ga", 0.5, 0.0, 0.4878], ["Ga", 0.6667, 0.3333, 0.4878], ["Ga", 0.8333, 0.6667, 0.4878], ["Ga", 0.8333, 0.1667, 0.4878], ["N", 0.1667, 0.6667, 0.4742], ["N", 0.3333, 1.0, 0.4742], ["N", 0.1667, 0.1667, 0.4742], ["N", 0.3333, 0.5, 0.4742], ["N", 0.5, 0.8333, 0.4742], ["N", 0.5, 0.3333, 0.4742], ["N", 0.6667, 0.6667, 0.4742], ["N", 0.8333, 1.0, 0.4742], ["N", 0.6667, 0.1667, 0.4742], ["N", 0.8333, 0.5, 0.4742], ["N", 0.0, 0.8333, 0.4742], ["N", 1.0, 0.3333, 0.4742], ["Ga", 0.1667, 0.6667, 0.4324], ["Ga", 0.3333, 1.0, 0.4324], ["Ga", 0.1667, 0.1667, 0.4324], ["Ga", 0.3333, 0.5, 0.4324], ["Ga", 0.5, 0.8333, 0.4324], ["Ga", 0.5, 0.3333, 0.4324], ["Ga", 0.6667, 0.6667, 0.4324], ["Ga", 0.8333, 1.0, 0.4324], ["Ga", 0.6667, 0.1667, 0.4324], ["Ga", 0.8333, 0.5, 0.4324], ["Ga", 0.0, 0.8333, 0.4324], ["Ga", 1.0, 0.3333, 0.4324], ["N", 0.0, 0.5, 0.4187], ["N", 0.1667, 0.8333, 0.4187], ["N", 0.0, 0.0, 0.4187], ["N", 0.1667, 0.3333, 0.4187], ["N", 0.3333, 0.6667, 0.4187], ["N", 0.3333, 0.1667, 0.4187], ["N", 0.5, 0.5, 0.4187], ["N", 0.6667, 0.8333, 0.4187], ["N", 0.5, 0.0, 0.4187], ["N", 0.6667, 0.3333, 0.4187], ["N", 0.8333, 0.6667, 0.4187], ["N", 0.8333, 0.1667, 0.4187], ["Ga", 0.0, 0.5, 0.377], ["Ga", 0.1667, 0.8333, 0.377], ["Ga", 0.0, 0.0, 0.377], ["Ga", 0.1667, 0.3333, 0.377], ["Ga", 0.3333, 0.6667, 0.377], ["Ga", 0.3333, 0.1667, 0.377], ["Ga", 0.5, 0.5, 0.377], ["Ga", 0.6667, 0.8333, 0.377], ["Ga", 0.5, 0.0, 0.377], ["Ga", 0.6667, 0.3333, 0.377], ["Ga", 0.8333, 0.6667, 0.377], ["Ga", 0.8333, 0.1667, 0.377], ["N", 0.1667, 0.6667, 0.3633], ["N", 0.3333, 1.0, 0.3633], ["N", 0.1667, 0.1667, 0.3633], ["N", 0.3333, 0.5, 0.3633], ["N", 0.5, 0.8333, 0.3633], ["N", 0.5, 0.3333, 0.3633], ["N", 0.6667, 0.6667, 0.3633], ["N", 0.8333, 1.0, 0.3633], ["N", 0.6667, 0.1667, 0.3633], ["N", 0.8333, 0.5, 0.3633], ["N", 0.0, 0.8333, 0.3633], ["N", 1.0, 0.3333, 0.3633], ["H", 0.3333, 1.0, 0.3416], ["H", 0.1667, 0.1667, 0.3416], ["H", 0.3333, 0.5, 0.3416], ["H", 0.5, 0.8333, 0.3416], ["H", 0.6667, 0.6667, 0.3416], ["H", 0.6667, 0.1667, 0.3416], ["H", 0.8333, 0.5, 0.3416], ["H", 0.0, 0.8333, 0.3416], ["H", 1.0, 0.3333, 0.3416], ["Ga", 0.996, 0.4968, 0.0021], ["Ga", 0.1679, 0.8315, 0.0008], ["Ga", 0.0065, 0.9955, 0.9933], ["Ga", 0.1663, 0.3327, 0.9975], ["Ga", 0.3325, 0.6635, 0.9997], ["Ga", 0.3343, 0.1678, 0.0009], ["Ga", 0.4998, 0.4989, 0.0011], ["Ga", 0.665, 0.8335, 0.0004], ["Ga", 0.4998, 0.9967, 0.0065], ["Ga", 0.665, 0.3319, 0.0003], ["Ga", 0.8294, 0.6624, 0.9999], ["Ga", 0.8347, 0.168, 0.9984], ["N", 0.1648, 0.6644, 0.0136], ["N", 0.3331, 0.9985, 0.0145], ["N", 0.1631, 0.1626, 0.0119], ["N", 0.3323, 0.497, 0.0136], ["N", 0.4965, 0.8299, 0.0156], ["N", 0.4996, 0.3313, 0.0145], ["N", 0.6656, 0.668, 0.0142], ["N", 0.8407, 0.0015, 0.0104], ["N", 0.6667, 0.1647, 0.0139], ["N", 0.8317, 0.4988, 0.0152], ["N", 0.9994, 0.8317, 0.0119], ["N", 0.0011, 0.3322, 0.0137], ["Ga", 0.1666, 0.6663, 0.0554], ["Ga", 0.3324, 0.0, 0.0563], ["Ga", 0.1646, 0.1658, 0.0541], ["Ga", 0.3327, 0.4989, 0.055], ["Ga", 0.4994, 0.8314, 0.0566], ["Ga", 0.5001, 0.3332, 0.0557], ["Ga", 0.6665, 0.6667, 0.0554], ["Ga", 0.836, 0.0009, 0.0537], ["Ga", 0.6684, 0.1681, 0.0559], ["Ga", 0.8333, 0.5005, 0.0559], ["Ga", 0.9991, 0.8339, 0.0544], ["Ga", 0.001, 0.3331, 0.0551], ["N", 0.0, 0.5, 0.0691], ["N", 0.1667, 0.8333, 0.0691], ["N", 0.0, 0.0, 0.0691], ["N", 0.1667, 0.3333, 0.0691], ["N", 0.3333, 0.6667, 0.0691], ["N", 0.3333, 0.1667, 0.0691], ["N", 0.5, 0.5, 0.0691], ["N", 0.6667, 0.8333, 0.0691], ["N", 0.5, 0.0, 0.0691], ["N", 0.6667, 0.3333, 0.0691], ["N", 0.8333, 0.6667, 0.0691], ["N", 0.8333, 0.1667, 0.0691], ["Ga", 0.0, 0.5, 0.1108], ["Ga", 0.1667, 0.8333, 0.1108], ["Ga", 0.0, 0.0, 0.1108], ["Ga", 0.1667, 0.3333, 0.1108], ["Ga", 0.3333, 0.6667, 0.1108], ["Ga", 0.3333, 0.1667, 0.1108], ["Ga", 0.5, 0.5, 0.1108], ["Ga", 0.6667, 0.8333, 0.1108], ["Ga", 0.5, 0.0, 0.1108], ["Ga", 0.6667, 0.3333, 0.1108], ["Ga", 0.8333, 0.6667, 0.1108], ["Ga", 0.8333, 0.1667, 0.1108], ["N", 0.1667, 0.6667, 0.1245], ["N", 0.3333, 1.0, 0.1245], ["N", 0.1667, 0.1667, 0.1245], ["N", 0.3333, 0.5, 0.1245], ["N", 0.5, 0.8333, 0.1245], ["N", 0.5, 0.3333, 0.1245], ["N", 0.6667, 0.6667, 0.1245], ["N", 0.8333, 1.0, 0.1245], ["N", 0.6667, 0.1667, 0.1245], ["N", 0.8333, 0.5, 0.1245], ["N", 0.0, 0.8333, 0.1245], ["N", 1.0, 0.3333, 0.1245], ["Ga", 0.1667, 0.6667, 0.1662], ["Ga", 0.3333, 1.0, 0.1662], ["Ga", 0.1667, 0.1667, 0.1662], ["Ga", 0.3333, 0.5, 0.1662], ["Ga", 0.5, 0.8333, 0.1662], ["Ga", 0.5, 0.3333, 0.1662], ["Ga", 0.6667, 0.6667, 0.1662], ["Ga", 0.8333, 1.0, 0.1662], ["Ga", 0.6667, 0.1667, 0.1662], ["Ga", 0.8333, 0.5, 0.1662], ["Ga", 0.0, 0.8333, 0.1662], ["Ga", 1.0, 0.3333, 0.1662], ["N", 0.0, 0.5, 0.1799], ["N", 0.1667, 0.8333, 0.1799], ["N", 0.0, 0.0, 0.1799], ["N", 0.1667, 0.3333, 0.1799], ["N", 0.3333, 0.6667, 0.1799], ["N", 0.3333, 0.1667, 0.1799], ["N", 0.5, 0.5, 0.1799], ["N", 0.6667, 0.8333, 0.1799], ["N", 0.5, 0.0, 0.1799], ["N", 0.6667, 0.3333, 0.1799], ["N", 0.8333, 0.6667, 0.1799], ["N", 0.8333, 0.1667, 0.1799], ["Ga", 0.0, 0.5, 0.2217], ["Ga", 0.1667, 0.8333, 0.2217], ["Ga", 0.0, 0.0, 0.2217], ["Ga", 0.1667, 0.3333, 0.2217], ["Ga", 0.3333, 0.6667, 0.2217], ["Ga", 0.3333, 0.1667, 0.2217], ["Ga", 0.5, 0.5, 0.2217], ["Ga", 0.6667, 0.8333, 0.2217], ["Ga", 0.5, 0.0, 0.2217], ["Ga", 0.6667, 0.3333, 0.2217], ["Ga", 0.8333, 0.6667, 0.2217], ["Ga", 0.8333, 0.1667, 0.2217], ["N", 0.1667, 0.6667, 0.2353], ["N", 0.3333, 1.0, 0.2353], ["N", 0.1667, 0.1667, 0.2353], ["N", 0.3333, 0.5, 0.2353], ["N", 0.5, 0.8333, 0.2353], ["N", 0.5, 0.3333, 0.2353], ["N", 0.6667, 0.6667, 0.2353], ["N", 0.8333, 1.0, 0.2353], ["N", 0.6667, 0.1667, 0.2353], ["N", 0.8333, 0.5, 0.2353], ["N", 0.0, 0.8333, 0.2353], ["N", 1.0, 0.3333, 0.2353], ["H", 0.3333, 1.0, 0.2571], ["H", 0.1667, 0.1667, 0.2571], ["H", 0.3333, 0.5, 0.2571], ["H", 0.5, 0.8333, 0.2571], ["H", 0.6667, 0.6667, 0.2571], ["H", 0.6667, 0.1667, 0.2571], ["H", 0.8333, 0.5, 0.2571], ["H", 0.0, 0.8333, 0.2571], ["H", 1.0, 0.3333, 0.2571], ["Si", 0.8311, 0.3534, 0.9497], ["N", 0.9095, 0.1065, 0.7676], ["O", 0.6002, 0.2654, 0.7812], ["N", 0.1487, 0.5204, 0.9056], ["O", 0.1742, 0.3388, 0.9587], ["N", 0.9086, 0.647, 0.6944], ["Si", 0.8773, 0.1297, 0.8032], ["Sc", 0.942, 0.4954, 0.7122], ["N", 0.0499, 0.9835, 0.9493], ["Sc", 0.0068, 0.763, 0.8642], ["Sc", 0.0776, 0.7133, 0.6653], ["O", 0.5277, 0.2393, 0.8799], ["O", 0.931, 0.7966, 0.7415], ["Si", 0.8305, 0.7034, 0.7163], ["O", 0.4838, 0.9328, 0.9353], ["N", 0.6667, 0.6735, 0.722], ["N", 0.1181, 0.541, 0.6818], ["Sc", 0.8679, 0.0769, 0.872], ["Sc", 0.3484, 0.4912, 0.9324], ["O", 0.688, 0.9024, 0.8789], ["Si", 0.2176, 0.9951, 0.9451], ["N", 0.132, 0.1235, 0.7413], ["Sc", 0.46, 0.6052, 0.8357], ["Si", 0.7063, 0.5955, 0.8525], ["Sc", 0.3652, 0.0705, 0.8602], ["Si", 0.2367, 0.4073, 0.7891], ["O", 0.3638, 0.1955, 0.8298], ["Si", 0.7371, 0.2382, 0.6568], ["O", 0.238, 0.7666, 0.7899], ["O", 0.1533, 0.9597, 0.8554], ["O", 0.2919, 0.1758, 0.6385], ["Sc", 0.2779, 0.1644, 0.7118], ["N", 0.9092, 0.0241, 0.8267], ["O", 0.0035, 0.7839, 0.9067], ["O", 0.8522, 0.3679, 0.9146], ["Sc", 0.1522, 0.087, 0.8257], ["O", 0.4543, 0.4528, 0.6383], ["Si", 0.6647, 0.4991, 0.9488], ["O", 0.1645, 0.893, 0.6373], ["O", 0.3468, 0.6502, 0.8608], ["O", 0.4576, 0.204, 0.7314], ["O", 0.8308, 0.4332, 0.7484], ["O", 0.97, 0.6226, 0.6274], ["O", 0.6102, 0.6375, 0.8733], ["O", 0.213, 0.2686, 0.8045], ["O", 0.2791, 0.8078, 0.6818], ["O", 0.8485, 0.4607, 0.8055], ["Si", 0.3122, 0.3331, 0.6517], ["Si", 0.576, 0.7611, 0.7168], ["Sc", 0.4484, 0.268, 0.9166], ["O", 0.5688, 0.4923, 0.8328], ["Si", 0.7856, 0.8488, 0.8204], ["O", 0.7279, 0.1429, 0.8597], ["Si", 0.4925, 0.7909, 0.9443], ["O", 0.962, 0.285, 0.8141], ["Sc", 0.034, 0.3372, 0.6727], ["O", 0.1678, 0.9651, 0.795], ["O", 0.9857, 0.0148, 0.897], ["O", 0.7924, 0.5275, 0.8656], ["O", 0.8335, 0.2169, 0.961], ["N", 0.6855, 0.3577, 0.9604], ["O", 0.399, 0.9705, 0.8249], ["O", 0.6667, 0.5074, 0.7784], ["O", 0.1978, 0.5185, 0.8038], ["Sc", 0.1582, 0.6534, 0.9405], ["N", 0.8334, 0.7478, 0.8384], ["N", 0.3003, 0.3163, 0.9103], ["Si", 0.2989, 0.9291, 0.7963], ["O", 0.1926, 0.847, 0.9607], ["N", 0.8368, 0.3234, 0.6853], ["O", 0.7025, 0.0497, 0.8023], ["O", 0.9801, 0.4951, 0.9615], ["Sc", 0.0128, 0.4756, 0.8245], ["O", 0.6951, 0.9305, 0.7166], ["Si", 0.5238, 0.1505, 0.7548], ["N", 0.4983, 0.6968, 0.917], ["Si", 0.2236, 0.6481, 0.8794], ["O", 0.4623, 0.9663, 0.8779], ["N", 0.4165, 0.5153, 0.7884], ["O", 0.2878, 0.3141, 0.6852], ["Si", 0.152, 0.0214, 0.651], ["N", 0.311, 0.0298, 0.9141], ["O", 0.9803, 0.2359, 0.7146], ["Sc", 0.1103, 0.1943, 0.9253], ["O", 0.3281, 0.1387, 0.9624], ["O", 0.5134, 0.4825, 0.9619], ["O", 0.7769, 0.7948, 0.9181], ["O", 0.6272, 0.4635, 0.9162], ["O", 0.8591, 0.2248, 0.6379], ["O", 0.6131, 0.7974, 0.8262], ["Si", 0.7522, 0.4225, 0.7776], ["O", 0.2649, 0.7717, 0.9043], ["Sc", 0.4654, 0.3522, 0.8021], ["Si", 0.0464, 0.2127, 0.7446], ["Si", 0.6436, 0.7597, 0.8976], ["O", 0.2138, 0.6492, 0.7316], ["O", 0.6573, 0.2969, 0.6376], ["O", 0.6298, 0.8515, 0.6379], ["Si", 0.2697, 0.6718, 0.6983], ["O", 0.6399, 0.1108, 0.7435], ["O", 0.7962, 0.64, 0.9617], ["O", 0.1538, 0.3715, 0.7582], ["Sc", 0.6143, 0.6423, 0.767], ["O", 0.0155, 0.0175, 0.6378], ["O", 0.1162, 0.6604, 0.857], ["O", 0.6304, 0.8571, 0.9641], ["O", 0.9814, 0.2359, 0.9009], ["N", 0.3337, 0.6699, 0.9599], ["O", 0.6299, 0.0821, 0.6712], ["Sc", 0.7571, 0.1368, 0.7084], ["O", 0.5174, 0.7607, 0.7519], ["O", 0.4029, 0.0099, 0.7696], ["N", 0.441, 0.7111, 0.6947], ["O", 0.9454, 0.3935, 0.8646], ["O", 0.3768, 0.8358, 0.6254], ["O", 0.1639, 0.0121, 0.6844], ["Sc", 0.686, 0.9667, 0.7631], ["Si", 0.9465, 0.8837, 0.9185], ["Sc", 0.4947, 0.8686, 0.6615], ["O", 0.7728, 0.8298, 0.7848], ["Sc", 0.5797, 0.9659, 0.8439], ["O", 0.1754, 0.3403, 0.6387], ["Si", 0.3909, 0.9359, 0.9087], ["Sc", 0.7281, 0.3241, 0.8745], ["Si", 0.9942, 0.3856, 0.8963], ["Sc", 0.3013, 0.6625, 0.7678], ["Sc", 0.0074, 0.9582, 0.7657]]}, "definitions": "The barrier for holes is the channel's valence edge less the insulator's, and that for electrons is the insulator's conduction edge less the channel's. By our own rule, the glass's valence edge passes over one filled level for every 20 anions, which in oxides usually puts it 0.2 to 0.7 eV under the highest, and with nitrogen can put it further. Its conduction edge passes over up to as many empty levels that are spread over fewer than ten atoms.", "run_times": ["r²SCAN and HSE06 on the channel's crystal (4 atoms): 11 s on 16 vCPUs (Intel Xeon).", "melt, quench and vibrations of the glass with PET-MAD, 6 runs (114 atoms): 1,713 to 3,330 s each on 4 vCPUs (AMD EPYC, Intel Xeon).", "r²SCAN relaxation of the glass in the DFT code, 6 runs (114 atoms): 130 to 407 s each on 16 vCPUs (AMD EPYC).", "levels of the glass in the DFT code, once with HSE06 and twice with dielectric-dependent PBE0, 6 runs (114 atoms): 219 to 658 s each on 16 vCPUs (AMD EPYC, Intel Xeon).", "melt and quench of the insulator on the channel with PET-MAD, 10 runs (295 atoms): 896 to 2,031 s each on 16 vCPUs (AMD EPYC, Intel Xeon).", "r²SCAN relaxation of the stack in the DFT code, 10 runs (385 atoms): 502 to 906 s each on 16 vCPUs (Intel Xeon)."]}